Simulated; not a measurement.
{"formula": "LaPd2F8", "space_group": "C2/m", "property": "dielectric response", "method": {"name": "r²SCAN finite displacements for the vibrations and the Born charges, by forces and Berry phases, and HSE06 perturbation theory for the electronic permittivity, at 0 K, in its magnetic order and averaged over that order's domains", "program": "dft", "known_error": "In our tests of this method on magnetic insulators in which HSE06 gave a value, most of them with a U, the electronic permittivity was typically 5% from the measured one (12 crystals, whose mean errors reached 10%), and the static one typically 7% (15, many measured at room temperature, whose mean errors reached 21%), but no tested crystal had a moment on a 4d or 5d metal."}, "notes": ["Perturbation theory here doesn't take r²SCAN with spin, so the electronic permittivity is HSE06's, on the same structure.", "The indices and the reflectance, at normal incidence, hold well below the gap and above the vibrations, and the polarisability is by Clausius and Mossotti's relation. A single permittivity is a mean over directions, and the single index and the reflectance follow from the mean electronic permittivity. The principal indices are listed lowest first, and the birefringence is their spread.", "Tensors have x along a and y in the plane of a and b, and a Born tensor is that of the atom at its site's listed position, with a row for each direction of the field. An element's sites are numbered in the structure's order.", "The listed frequencies are harmonic, at Γ and transverse, with each degenerate set given once, and a negative one is imaginary. Stability away from Γ wasn't calculated.", "The remaining notes are on the crystal's structure and ground state.", "r²SCAN can choose the wrong magnetic order, or give one to a crystal that really has none."], "caution": "Some of these results are doubtful; see the notes after them.", "values": {"static_permittivity": null, "electronic_permittivity": 3.11, "ionic_permittivity": null, "refractive_index": 1.76, "principal_refractive_indices": [1.673, 1.713, 1.894], "birefringence": 0.22, "reflectance_below_the_gap": 0.076, "electronic_polarisability_Å3_per_formula_unit": 16.1, "static_permittivity_tensor": null, "electronic_permittivity_tensor": [[2.88, 0, -0.24], [0, 2.93, 0], [-0.24, 0, 3.5]], "born_charges_e": [{"site": "La", "mean": 4.56, "tensor": [[5.02, 0, -0.08], [0, 5.5, 0], [0.4, 0, 3.17]]}, {"site": "Pd", "mean": 2.46, "tensor": [[2.75, 0, -0.35], [0, 2.81, 0], [-0.67, 0, 1.83]]}, {"site": "F1", "mean": -1.13, "tensor": [[-2.36, 0, 0.48], [0, -0.44, 0], [0.13, 0, -0.58]]}, {"site": "F2", "mean": -1.37, "tensor": [[-2.02, 0, -0.07], [0, -0.38, 0], [0.37, 0, -1.72]]}, {"site": "F3", "mean": -1.12, "tensor": [[-0.43, 0.01, -0.01], [0.03, -2.37, -0.45], [-0.02, -0.02, -0.56]]}], "infrared_active_frequencies_cm-1": [-62, 136, 144, 144, 198, 214, 218, 226, 241, 244, 261, 430, 513, 533, 542], "permittivity_that_each_adds": null, "other_optical_frequencies_cm-1": [9, 74, 86, 161, 175, 199, 234, 242, 245, 274, 313, 445, 521, 540, 594], "highest_polar_longitudinal_frequency_cm-1": 654}, "structure": {"cell": {"a": 7.958, "b": 7.82, "c": 5.714, "beta": 113.01}, "sites": [["La", "2a", 0, 0, 0], ["Pd", "4i", 0.4296, 0, 0.7474], ["F", "4i", 0.1893, 0, 0.7595], ["F", "4i", 0.3319, 0, 0.2836], ["F", "8j", 0.0721, 0.2519, 0.2595]], "relaxed_in": "r²SCAN", "starting_structure": "a calculated one from the Alexandria database"}, "ground_state": {"method": "r²SCAN", "program": "dft", "energy_above_hull_meV_per_atom": 49, "magnetic_order": "antiferromagnetic"}, "notes_on_the_results": {"notes": ["The static permittivity is too unsure to count as a result. A vibration at Γ is imaginary, at 62i cm⁻¹, so in r²SCAN the crystal would distort, unless zero-point motion or heat holds it. The ions' response holds only at a minimum. Moving the atoms along the vibration at 62i cm⁻¹ would lower the space group to C2. From the electrons and the real vibrations alone, the static permittivity would be 7.66 along b, and from 6.72 to 7.68 in the plane of a and c, with a mean of 7.35.", "The lowest optical vibration's kinetic energy is 100% F, and the highest one's 97% F.", "By site, the lowest vibration's kinetic energy is 53% F3, 26% F1 and 21% F2.", "Where the gap without exact exchange is narrow or closed, as it is here, HSE06's electronic permittivity can be far off.", "The structure's symmetry forbids piezoelectricity.", "For comparison, the crystal was relaxed again and calculated wholly in PBEsol, with a U of 3.5 eV on Pd. Its volume there is 0.7% smaller. Its gap on the k-mesh is then 1.29 eV. That gives a mean electronic permittivity of 3.86 and no firm static one, with the lowest vibration at 55i cm⁻¹. That relaxation, and any run in PBEsol with phonons or Berry phases, count in this record's times, but not in its values.", "The remaining notes are on the crystal's structure and ground state.", "The crystal's relaxation moved far from the starting structure.", "Without a U, the gap in r²SCAN of a compound with moments on an open d shell can be several times too narrow."]}, "run_times": {"this_property": ["r²SCAN finite-difference Γ-point phonons with their ground state (22 atoms, 72 k-points, spin-polarised): 9.0 min on 16 vCPUs (Intel Xeon).", "r²SCAN single point with Berry-phase polarisation, 34 runs (22 atoms, 168 k-points, spin-polarised): 35 s to 2.0 min each on 16 vCPUs (Intel Xeon), summing to 41 min.", "HSE06 single point (22 atoms, 30 k-points, spin-polarised): 68 s on 16 vCPUs (Intel Xeon).", "HSE06 DFPT permittivity and Born charges with their ground state (22 atoms, 30 k-points, further k-points of its own for the field's response, spin-polarised): 11 min on 32 vCPUs (Intel Xeon).", "PBEsol+U single point, 4 runs (22 atoms, spin-polarised): from 9 s (18 k-points, light settings) to 20 s (30 k-points) on 4 vCPUs (Intel Xeon), summing to 53 s.", "PBEsol+U search for the lowest filling of the orbitals, 2 runs (22 atoms, 12 k-points, spin-polarised, light settings): 8 to 12 s each on 4 vCPUs (Intel Xeon).", "PBEsol+U relaxation, 2 runs (22 atoms, spin-polarised): 19 s (140 k-points, 2 steps) and 25 s (30 k-points, 8 steps) on 16 vCPUs (Intel Xeon).", "PBEsol+U single point with band energies, 2 runs (22 atoms, 140 k-points, spin-polarised): 32 s (bands at 91 k-points) and 37 s (bands at 115 k-points) on 16 vCPUs (Intel Xeon).", "PBEsol+U DFPT Γ-point phonons, permittivity and Born charges with their ground state (22 atoms, 80 k-points, further k-points of its own for the field's response, spin-polarised): 3.1 min on 16 vCPUs (Intel Xeon).", "Together these used 21 vCPU-hours."]}}